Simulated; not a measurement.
{"formula": "BaAg2SnSeS3", "space_group": "P1", "property": "Seebeck coefficient against doping and temperature", "of": {"carriers": "electrons"}, "method": {"name": "Boltzmann equation at a constant relaxation time, on r²SCAN's bands with spin–orbit coupling and without rVV10", "program": "The DFT code and BoltzTraP2 26.3.1", "known_error": "In our tests on 18 doped crystals with gaps under 1 eV in r²SCAN, it missed 76 measured coefficients by 24 μV/K in the median, and nine in ten by under 100."}, "notes": ["BoltzTraP2 interpolated the bands from 357 k-points that symmetry leaves distinct, and misses further points near the edges by about 1 meV.", "Each mass is that of one parabolic band with as many electrons and the same conductivity or Seebeck coefficient. Those are of the electrons alone, and count the undoped crystal's own among them.", "The values without an axis are for grains of all orientations side by side. In so low a symmetry the axes are the conductivity's principal ones, which are found anew at each doping and temperature.", "While one sign of carrier conducts, the coefficient depends on how the relaxation time changes with energy, and not on its length. The second set of values has scattering in proportion to the density of states, which in doped crystals missed measurements by more, nearly always falling short, and sometimes had the wrong sign.", "Doping only moves the Fermi level in the static crystal's bands, which is crude at 10²¹ per cm³. Phonon drag and polarons are left out, and whether the crystal can be so doped or so heated isn't calculated.", "The remaining notes are on the crystal's structure and ground state.", "r²SCAN+rVV10 puts Cu's and Ag's filled d levels too high, so such a compound's gap is typically 0.6 to 1.1 eV too narrow, and can close."], "caution": "Some of these results are doubtful; see the notes after them.", "structure": {"cell": {"a": 6.4, "b": 6.44, "c": 6.487, "alpha": 115.2, "beta": 111.86, "gamma": 101.19}, "sites": [["Ag", "1a", 0, 0, 0], ["Ag", "1a", 0.3861, 0.356, 1.0005], ["Ba", "1a", 0.7019, 0.1931, 0.512], ["Sn", "1a", 0.1956, 0.6853, 0.4907], ["Se", "1a", 0.2312, 0.7214, 0.9069], ["S", "1a", 0.1741, 0.0612, 0.5101], ["S", "1a", 0.5612, 0.6531, 0.4849], ["S", "1a", 0.8306, 0.3162, 0.105]], "relaxed_in": "r²SCAN+rVV10", "starting_structure": "a calculated one from the Open Quantum Materials Database"}, "values": {"net_doping_per_cm3": [1e+18, 1e+19, 1e+20, 1e+21], "seebeck_coefficient_microvolt_per_K": {"300 K": [-346, -162, -46, null], "600 K": [-436, -245, -90, null], "900 K": [-359, -302, -138, -66]}, "seebeck_coefficient_with_scattering_by_density_of_states_microvolt_per_K": {"300 K": [-293, -119, -18, null], "600 K": [-380, -190, -38, null], "900 K": [-352, -238, -67, 66]}, "seebeck_coefficient_by_axis_microvolt_per_K": {"best conducting": {"300 K": [-347, -164, -47, null], "600 K": [-439, -247, -91, null], "900 K": [-381, -304, -138, -63]}, "second": {"300 K": [-344, -161, -42, null], "600 K": [-432, -240, -83, null], "900 K": [-309, -294, -128, -77]}, "third": {"300 K": [-345, -162, -48, null], "600 K": [-438, -247, -97, null], "900 K": [-382, -311, -150, -58]}}, "conductivity_over_relaxation_time_1e18_per_ohm_m_s": {"300 K": [0.089, 0.87, 7.3, null], "600 K": [0.082, 0.81, 6.8, null], "900 K": [0.093, 0.69, 5.6, 21]}, "conductivity_over_relaxation_time_by_axis_1e18_per_ohm_m_s": {"best conducting": {"300 K": [0.12, 1.2, 10, null], "600 K": [0.12, 1.1, 9.8, null], "900 K": [0.13, 0.99, 8.1, 30]}, "second": {"300 K": [0.085, 0.83, 6.5, null], "600 K": [0.077, 0.75, 6.0, null], "900 K": [0.088, 0.63, 4.9, 18]}, "third": {"300 K": [0.058, 0.56, 4.7, null], "600 K": [0.053, 0.52, 4.5, null], "900 K": [0.061, 0.46, 3.9, 16]}}, "undoped_seebeck_coefficient_microvolt_per_K": {"600 K": -108, "900 K": -52}, "undoped_seebeck_coefficient_with_scattering_by_density_of_states_microvolt_per_K": {"600 K": -284, "900 K": -176}, "undoped_seebeck_coefficient_by_axis_microvolt_per_K": {"best conducting": {"600 K": -173, "900 K": -103}, "second": {"600 K": 3, "900 K": 42}, "third": {"600 K": -164, "900 K": -104}}, "undoped_conductivity_over_relaxation_time_1e18_per_ohm_m_s": {"600 K": 0.0037, "900 K": 0.058}, "undoped_conductivity_over_relaxation_time_by_axis_1e18_per_ohm_m_s": {"best conducting": {"600 K": 0.0049, "900 K": 0.077}, "second": {"600 K": 0.004, "900 K": 0.062}, "third": {"600 K": 0.0023, "900 K": 0.036}}, "undoped_carriers_of_each_sign_per_cm3": {"600 K": 2.6e+16, "900 K": 4.7e+17}, "fermi_level_above_the_conduction_band_bottom_eV": {"300 K": [-0.04, 0.04, 0.22, null], "600 K": [-0.13, 0.0, 0.2, null], "900 K": [-0.25, -0.07, 0.16, 0.46]}, "conductivity_mass_in_electron_masses": {"300 K": [0.32, 0.32, 0.39, null], "600 K": [0.34, 0.35, 0.42, null], "900 K": [0.4, 0.41, 0.5, 1.3]}, "seebeck_mass_in_electron_masses": {"300 K": [0.31, 0.32, 0.33, null], "600 K": [0.32, 0.33, 0.34, null], "900 K": [0.35, 0.35, 0.39, 0.75]}, "highest_power_factor_over_relaxation_time_1e10_W_per_m_K2_s": {"300 K": 2.3, "600 K": 7.1, "900 K": 11}, "doping_at_that_power_factor_per_cm3": {"300 K": 2e+19, "600 K": 1e+21, "900 K": 9e+19}, "seebeck_coefficient_at_that_power_factor_microvolt_per_K": {"300 K": -134, "600 K": -54, "900 K": -142}, "with_a_coefficient_of_at_least_100_microvolt_per_K": {"highest_power_factor_over_relaxation_time_1e10_W_per_m_K2_s": {"600 K": 6.1}, "doping_at_that_power_factor_per_cm3": {"600 K": 4e+19}, "seebeck_coefficient_at_that_power_factor_microvolt_per_K": {"600 K": -143}}, "gap_of_these_bands_eV": 0.68}, "ground_state": {"method": "r²SCAN+rVV10", "program": "dft", "energy_above_hull_meV_per_atom": 4, "magnetic_order": "none"}, "notes_on_the_results": {"notes": ["The undoped crystal's own electrons and holes change the coefficient by 10 μV/K or more up to 10¹⁸ per cm³ at 900 K, and the second set's often at heavier doping and lower temperature too. Those values hang on the gap, and on giving electrons and holes the same relaxation time. r²SCAN usually makes a gap too narrow. HSE06 gives these bands a gap of 1.21 eV.", "The bands have a gap of 0.68 eV, against a gap of 0.68 eV without spin–orbit coupling.", "Within 0.3 eV of their bottom, the conduction bands have minima at Γ (one valley).", "The undoped values hang on the gap, and the coefficient above all on the assumption that electrons and holes have the same relaxation time. At 600 K they hold only for a perfect crystal, since a real one's defects can outnumber so few carriers. At 300 K the gap is too wide for the sums to give them.", "A null Seebeck coefficient at one doping is where the Fermi level would lie over 0.5 eV beyond the gap, which wasn't calculated.", "The highest power factor is sought among the dopings of 10¹⁷ to 10²¹ per cm³ that give the coefficient the carriers' own sign, and leave the Fermi level within 0.5 eV of the gap. At 600 K it is still rising at one of those limits. At 600 K its coefficient is under 100 μV/K in size, so the carriers' own conduction of heat would leave a poor thermoelectric."]}, "run_times": {"this_property": ["r²SCAN single point (8 atoms, 4×4×4 k-mesh): 13 s on 4 vCPUs (AMD EPYC).", "r²SCAN single point (8 atoms, 6×6×6 k-mesh): 13 s on 16 vCPUs (AMD EPYC).", "r²SCAN single point with band energies (8 atoms, 5×5×5 k-mesh, bands at 373 k-points): 24 s on 16 vCPUs (AMD EPYC).", "r²SCAN single point with band energies, 2 runs (8 atoms, 5×5×5 k-mesh): 21 s (bands at 15 k-points) and 25 s (bands at 30 k-points) on 4 vCPUs (AMD EPYC).", "r²SCAN+SOC single point with band energies, 3 runs (8 atoms, 5×5×5 k-mesh): from 42 s (bands at 112 k-points) to 61 s (bands at 142 k-points) on 16 vCPUs (AMD EPYC), summing to 2.6 min.", "BoltzTraP2, band interpolation and Boltzmann transport (8 atoms, 6 bands, 357 irreducible k-points): 6 s on 4 vCPUs (AMD EPYC).", "BoltzTraP2, band interpolation and search for valleys (8 atoms, 6 bands, 357 irreducible k-points): 4 s on 4 vCPUs (AMD EPYC).", "Together these used 56 vCPU-minutes."]}}